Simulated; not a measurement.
{"formula": "MnSc2S4", "space_group": "C2/m", "property": "dielectric response", "method": {"name": "r²SCAN finite displacements for the vibrations and the Born charges, by forces and Berry phases, and HSE06 perturbation theory for the electronic permittivity, at 0 K, in its magnetic order", "program": "dft", "known_error": "In our tests of this method on magnetic insulators in which HSE06 gave a value, most of them with a U, the electronic permittivity was typically 5% from the measured one (12 crystals, whose mean errors reached 10%), and the static one typically 7% (15, many measured at room temperature, whose mean errors reached 21%)."}, "notes": ["Perturbation theory here doesn't take r²SCAN with spin, so the electronic permittivity is HSE06's, on the same structure.", "The indices and the reflectance, at normal incidence, hold well below the gap and above the vibrations, and the polarisability is by Clausius and Mossotti's relation. A single permittivity is a mean over directions, and the single index and the reflectance follow from the mean electronic permittivity. The principal indices are listed lowest first, and the birefringence is their spread.", "Tensors have x along a and y in the plane of a and b, and a Born tensor is that of the atom at its site's listed position, with a row for each direction of the field. An element's sites are numbered in the structure's order.", "The listed frequencies are harmonic, at Γ and transverse, with each degenerate set given once. Stability away from Γ wasn't calculated.", "The remaining notes are on the crystal's structure and ground state.", "A non-collinear magnetic order, of which none was calculated, may be lower.", "r²SCAN can choose the wrong magnetic order, or give one to a crystal that really has none."], "caution": "Some of these results are doubtful; see the notes after them.", "values": {"static_permittivity": 17.5, "electronic_permittivity": 6.58, "ionic_permittivity": 10.9, "refractive_index": 2.57, "principal_refractive_indices": [2.474, 2.6, 2.621], "birefringence": 0.147, "reflectance_below_the_gap": 0.193, "electronic_polarisability_Å3_per_formula_unit": 22.0, "static_permittivity_tensor": [[13.9, 0, -0.9], [0, 21.6, 0], [-0.9, 0, 16.9]], "electronic_permittivity_tensor": [[6.14, 0, -0.1], [0, 6.87, 0], [-0.1, 0, 6.75]], "born_charges_e": [{"site": "Mn", "mean": 2.76, "tensor": [[2.97, 0, 0.76], [0, 2.62, 0], [0.68, 0, 2.68]]}, {"site": "Sc", "mean": 3.68, "tensor": [[2.85, 0, -0.71], [0, 4.25, 0], [-0.59, 0, 3.95]]}, {"site": "S1", "mean": -2.38, "tensor": [[-1.58, 0, 0], [0, -2.6, 0], [-0.02, 0, -2.97]]}, {"site": "S2", "mean": -2.68, "tensor": [[-2.75, 0, 0.33], [0, -2.96, 0], [0.27, 0, -2.33]]}], "infrared_active_frequencies_cm-1": [86, 144, 182, 199, 206, 259, 262, 308, 352], "permittivity_that_each_adds": [0.5, 0.01, 1.78, 2.96, 1.44, 1.46, 2.11, 0.09, 0.53], "other_optical_frequencies_cm-1": [141, 149, 203, 203, 230, 256, 262, 318, 333], "highest_polar_longitudinal_frequency_cm-1": 415}, "structure": {"cell": {"a": 13.565, "b": 3.679, "c": 6.418, "beta": 117.73}, "sites": [["Mn", "2a", 0, 0, 0], ["Sc", "4i", 0.2681, 0, 0.2779], ["S", "4i", 0.1241, 0, 0.4402], ["S", "4i", 0.3662, 0, 0.0175]], "relaxed_in": "r²SCAN", "starting_structure": "a calculated one from the Alexandria database"}, "ground_state": {"method": "r²SCAN", "program": "dft", "energy_above_hull_meV_per_atom": 35, "magnetic_order": "antiferromagnetic"}, "notes_on_the_results": {"notes": ["Of the 10.9 that the ions add to the mean permittivity, 2.96 comes from the vibration at 199 cm⁻¹ (kinetic energy 76% S and 20% Sc), 2.11 from that at 262 cm⁻¹ (68% S and 31% Sc) and 1.78 from that at 182 cm⁻¹ (69% Mn and 29% S). The lowest vibration that adds 0.1 or more is at 86 cm⁻¹ (76% Mn and 16% Sc), and adds 0.50. The polar vibrations' mean frequency, weighted by what each adds and taken over inverse squares, is 194 cm⁻¹.", "The lowest optical vibration's kinetic energy is 76% Mn and 16% Sc, and the highest one's 56% S and 42% Sc.", "Where the gap without exact exchange is narrow or closed, as it is here, HSE06's electronic permittivity can be far off.", "The structure's symmetry forbids piezoelectricity.", "For comparison, the crystal was relaxed again and calculated wholly in PBEsol, with a U of 3.9 eV on Mn. Its volume there is 1.9% smaller. Its gap on the k-mesh is then 1.23 eV. That gives a mean electronic permittivity of 8.29 and a static one of 18.9, with the lowest vibration at 96 cm⁻¹. That relaxation, and any run in PBEsol with phonons or Berry phases, count in this record's times, but not in its values.", "The remaining notes are on the crystal's structure and ground state.", "The crystal lies 35 meV per atom above another structure of this formula, a measured one (COD 1532031) in space group Fd-3m.", "Without a U, the gap in r²SCAN of a compound with moments on an open d shell can be several times too narrow."]}, "run_times": {"this_property": ["r²SCAN finite-difference Γ-point phonons with their ground state (14 atoms, 84 k-points, spin-polarised): 3.8 min on 16 vCPUs (Intel Xeon).", "r²SCAN single point with Berry-phase polarisation, 15 runs (14 atoms, 180 k-points, spin-polarised): 11 to 92 s each on 16 vCPUs, summing to 10 min.", "HSE06 single point (14 atoms, 30 k-points, spin-polarised): 27 s on 16 vCPUs (Intel Xeon).", "HSE06 DFPT permittivity and Born charges with their ground state (14 atoms, 30 k-points, further k-points of its own for the field's response, spin-polarised): 6.5 min on 32 vCPUs (Intel Xeon).", "PBEsol+U single point (14 atoms, 36 k-points, spin-polarised): 16 s on 4 vCPUs (Intel Xeon).", "PBEsol+U single point (14 atoms, 150 k-points, spin-polarised): 7 s on 16 vCPUs (Intel Xeon).", "PBEsol+U relaxation (14 atoms, 36 k-points, spin-polarised, 6 steps): 10 s on 16 vCPUs (AMD EPYC).", "PBEsol+U single point with band energies, 2 runs (14 atoms, 150 k-points, spin-polarised): 14 s (bands at 10 k-points) and 16 s (bands at 65 k-points) on 16 vCPUs (AMD EPYC).", "PBEsol+U DFPT Γ-point phonons, permittivity and Born charges with their ground state (14 atoms, 84 k-points, further k-points of its own for the field's response, spin-polarised): 2.7 min on 16 vCPUs (Intel Xeon).", "Together these used 8.3 vCPU-hours."]}}